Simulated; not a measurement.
{"formula": "Hf3MoAl8", "space_group": "R3m", "property": "electric field gradients and quadrupole couplings", "method": {"name": "r²SCAN", "program": "dft", "known_error": "In our tests on 74 crystals, 83 quadrupole couplings of various elements lay typically 10% from the measured ones, and within 25% four times in five, though small ones can be far off."}, "notes": ["The gradients are for atoms at rest. Vzz is the tensor's principal value of largest size. A coupling is the size of eQVzz/h, for the isotope's tabulated quadrupole moment Q (Stone, IAEA, INDC(NDS)-0833, 2021). A site's number counts its element's sites in the structure's order.", "Spin–orbit coupling is left out, which can move the gradients at and beside Hf. In our tests it moved some heavy elements' by next to nothing, and Bi's in Bi₂Se₃ by over half."], "caution": "Some of these results are doubtful; see the notes after them.", "values": {"sites": {"Hf1": {"Vzz_1e21_V_per_m2": -2.8, "asymmetry": 0.0, "isotope": "177Hf", "quadrupole_coupling_size_MHz": 228, "highest_NQR_line_MHz": 48.9}, "Hf2": {"Vzz_1e21_V_per_m2": -0.56, "asymmetry": 0.0, "isotope": "177Hf", "quadrupole_coupling_size_MHz": 45.8, "highest_NQR_line_MHz": 9.8}, "Hf3": {"Vzz_1e21_V_per_m2": 0.8, "asymmetry": 0.0, "isotope": "177Hf", "quadrupole_coupling_size_MHz": 65.1, "highest_NQR_line_MHz": 13.9}, "Mo": {"Vzz_1e21_V_per_m2": -0.76, "asymmetry": 0.0, "isotope": "95Mo", "quadrupole_coupling_size_MHz": 0.404, "highest_NQR_line_MHz": 0.121}, "Al1": {"Vzz_1e21_V_per_m2": -0.41, "asymmetry": 0.0, "Vzz_axis": "along c", "isotope": "27Al", "quadrupole_coupling_size_MHz": 1.47, "highest_NQR_line_MHz": 0.44}, "Al2": {"Vzz_1e21_V_per_m2": 0.73, "asymmetry": 0.0, "Vzz_axis": "along c", "isotope": "27Al", "quadrupole_coupling_size_MHz": 2.6, "highest_NQR_line_MHz": 0.781}, "Al3": {"Vzz_1e21_V_per_m2": -0.55, "asymmetry": 0.56, "Vzz_axis": "at right angles to c", "isotope": "27Al", "quadrupole_coupling_size_MHz": 1.94, "highest_NQR_line_MHz": 0.552}, "Al4": {"Vzz_1e21_V_per_m2": -0.47, "asymmetry": 0.32, "Vzz_axis": "at 53° to its shortest bond (to Al)", "isotope": "27Al", "quadrupole_coupling_size_MHz": 1.67, "highest_NQR_line_MHz": 0.491}}}, "structure": {"cell": {"a": 5.185, "c": 25.449}, "sites": [["Hf", "3a", 0, 0, 0], ["Hf", "3a", 0, 0, 0.1271], ["Hf", "3a", 0, 0, 0.5046], ["Mo", "3a", 0, 0, 0.626], ["Al", "3a", 0, 0, 0.3143], ["Al", "3a", 0, 0, 0.8149], ["Al", "9b", 0.1662, 0.8338, 0.3969], ["Al", "9b", 0.166, 0.834, 0.8983]], "relaxed_in": "r²SCAN", "starting_structure": "a calculated one from the Alexandria database"}, "ground_state": {"method": "r²SCAN", "program": "dft", "energy_above_hull_meV_per_atom": 88, "magnetic_order": "none"}, "notes_on_the_results": {"notes": ["By Löwdin's projections, Al2's p orbital along the axis of Vzz holds 0.68 electrons, and the two across it 0.83 each on average; Al3's p orbital along the axis of Vzz holds 0.84 electrons, and the two across it 0.75 each on average; Al4's p orbital along the axis of Vzz holds 0.81 electrons, and the two across it 0.76 each on average. These counts move charge from anions to cations, so they compare only between sites with like neighbours, and to about 0.03 electron. In our tests an imbalance of under 0.2 electron followed the gradient poorly.", "At Hf1, Hf2, Hf3 and Mo, a coarser mesh of k-points may change the gradient by up to a quarter, or by 0.04 × 10²¹ V/m² where it is small."]}, "run_times": {"this_property": ["r²SCAN single point with electric field gradients (12 atoms, 864 k-points): 26 s on 16 vCPUs (Intel Xeon).", "r²SCAN single point with electric field gradients (12 atoms, 500 k-points): 52 s on 4 vCPUs (Intel Xeon).", "r²SCAN single point (12 atoms, 500 k-points): 48 s on 4 vCPUs (Intel Xeon).", "Together these used 14 vCPU-minutes."]}}